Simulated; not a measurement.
{"series": "Ions by the loss of I from IrIₙ, in the gas", "what_changes": "the number of I ligands, n", "about": "These values are gathered from the members' own records, and the series may have further members that aren't given here. A pair of members is compared in the methods that have both. The methods disagree on it if two put it in opposite orders, each by more than any stated margin, and it's otherwise too close to tell if one is within that margin. Signs are counted likewise. A percentage is null where the mean size is within the margin. Agreement between methods doesn't show that they're right.", "quantities": [{"quantity": "the threshold at 0 K of dissociative attachment, with the electron on what is lost, in eV", "methods_and_checks": ["A threshold is the least energy that an electron has to bring for the parts at rest, with no barrier or resonance calculated, and a negative one means that the step gives out energy. Single points in PySCF, in a triple-zeta basis with diffuse functions (quadruple zeta for CCSD(T)), on ωB97X-D3(BJ) structures, with a shared spin–orbit shift and, unless the value is vertical, zero-point energy. A member may never have been made. Each ion has the lowest form that any start reached. Other isomers weren't searched for, and may lie lower. Thresholds of attachment aren't checked against measurements."], "members": [{"member": "e⁻ + IrI → Ir + I⁻", "ωB97M-V": -0.35, "PBE0-D3(BJ)": -0.37, "r²SCAN-D4": -0.25, "B2GP-PLYP-D3(BJ)": -0.3, "CCSD(T)": -0.38}, {"member": "e⁻ + IrI2 → IrI + I⁻", "ωB97M-V": -0.33, "PBE0-D3(BJ)": -0.08, "r²SCAN-D4": 0.03, "B2GP-PLYP-D3(BJ)": -0.11, "CCSD(T)": -0.17}, {"member": "e⁻ + IrI3 → IrI2 + I⁻", "note": "The methods disagree on the spin of IrI3: the triplet is lower in PBE0-D3(BJ) and r²SCAN-D4, by up to 0.19 eV. The relaxed IrI3 is taken as the singlet in every method. The methods disagree on the spin of IrI3: the quintet is lower in r²SCAN-D4, by up to 0.07 eV. The relaxed IrI3 is taken as the singlet in every method.", "ωB97M-V": -1.73, "PBE0-D3(BJ)": -1.5, "r²SCAN-D4": -1.52, "B2GP-PLYP-D3(BJ)": -1.1, "CCSD(T)": -1.52}, {"member": "e⁻ + IrI4 → IrI3 + I⁻", "note": "The methods disagree on the spin of IrI3: the triplet is lower in PBE0-D3(BJ) and r²SCAN-D4, by up to 0.19 eV. The relaxed IrI3 is taken as the singlet in every method. The methods disagree on the spin of IrI3: the quintet is lower in r²SCAN-D4, by up to 0.07 eV. The relaxed IrI3 is taken as the singlet in every method.", "ωB97M-V": -1.24, "PBE0-D3(BJ)": -0.9, "r²SCAN-D4": -0.8, "B2GP-PLYP-D3(BJ)": -0.79, "CCSD(T)": -1.14}], "agreement": {"margin": 0.05, "all methods": {"on_each_member's_sign": {"agree": 3, "disagree": 0, "too_close_to_tell": 1}, "on_each_pair's_order": {"agree": 5, "disagree": 0, "too_close_to_tell": 1}}, "PBE0-D3(BJ) against ωB97M-V": {"on_each_member's_sign": {"agree": 4, "disagree": 0}, "on_each_pair's_order": {"agree": 5, "disagree": 0, "too_close_to_tell": 1}, "mean_difference": 0.2, "mean_absolute_difference_as_percent_of_the_mean_size": 23.0, "mean_absolute_difference_in_changes_between_members_as_percent_of_their_mean_size": 21.6}, "r²SCAN-D4 against ωB97M-V": {"on_each_member's_sign": {"agree": 3, "disagree": 0, "too_close_to_tell": 1}, "on_each_pair's_order": {"agree": 5, "disagree": 0, "too_close_to_tell": 1}, "mean_difference": 0.277, "mean_absolute_difference_as_percent_of_the_mean_size": 30.4, "mean_absolute_difference_in_changes_between_members_as_percent_of_their_mean_size": 23.0}, "B2GP-PLYP-D3(BJ) against ωB97M-V": {"on_each_member's_sign": {"agree": 4, "disagree": 0}, "on_each_pair's_order": {"agree": 5, "disagree": 0, "too_close_to_tell": 1}, "mean_difference": 0.337, "mean_absolute_difference_as_percent_of_the_mean_size": 37.0, "mean_absolute_difference_in_changes_between_members_as_percent_of_their_mean_size": 38.7}, "CCSD(T) against ωB97M-V": {"on_each_member's_sign": {"agree": 4, "disagree": 0}, "on_each_pair's_order": {"agree": 5, "disagree": 0, "too_close_to_tell": 1}, "mean_difference": 0.11, "mean_absolute_difference_as_percent_of_the_mean_size": 13.7, "mean_absolute_difference_in_changes_between_members_as_percent_of_their_mean_size": 15.3}}}, {"quantity": "the threshold at 0 K of dissociative ionisation, in eV", "methods_and_checks": ["A threshold is the least energy that an electron has to bring for the parts at rest, with no barrier or resonance calculated, and a negative one means that the step gives out energy. Single points in PySCF, in a triple-zeta basis with diffuse functions (quadruple zeta for CCSD(T)), on ωB97X-D3(BJ) structures, with a shared spin–orbit shift and, unless the value is vertical, zero-point energy. A member may never have been made. Each ion has the lowest form that any start reached. Other isomers weren't searched for, and may lie lower. The check that follows covers only the members that are marked as within it. On 16 measured thresholds of dissociative ionisation (of halomethanes, three hydrides and three carbonyls), ωB97M-V is off by a mean of 0.25 eV (2.1%), which passes the limit of 3% that was set beforehand, as do its trends."], "members": [{"member": "e⁻ + IrI → Ir⁺ + I + 2 e⁻", "note": "The methods disagree on the spin of Ir⁺: the triplet is lower in ωB97M-V, by up to 0.13 eV. The relaxed Ir⁺ is taken as the quintet in every method. The spin–orbit shift, which is only rough for a transition metal's ions, is 0.26 eV for this value.", "ωB97M-V": 11.44, "PBE0-D3(BJ)": 11.46, "r²SCAN-D4": 11.6, "B2GP-PLYP-D3(BJ)": 11.42, "CCSD(T)": 11.23}, {"member": "e⁻ + IrI2 → IrI⁺ + I + 2 e⁻", "note": "The spin–orbit shift, which is only rough for a transition metal's ions, is 0.31 eV for this value.", "ωB97M-V": 11.25, "PBE0-D3(BJ)": 11.4, "r²SCAN-D4": 11.5, "B2GP-PLYP-D3(BJ)": 11.31, "CCSD(T)": 11.25}, {"member": "e⁻ + IrI3 → IrI2⁺ + I + 2 e⁻", "note": "The methods disagree on the spin of IrI3: the triplet is lower in PBE0-D3(BJ) and r²SCAN-D4, by up to 0.19 eV. The relaxed IrI3 is taken as the singlet in every method. The methods disagree on the spin of IrI3: the quintet is lower in r²SCAN-D4, by up to 0.07 eV. The relaxed IrI3 is taken as the singlet in every method. Its own record has more doubts.", "ωB97M-V": 10.34, "PBE0-D3(BJ)": 10.43, "r²SCAN-D4": 10.4, "B2GP-PLYP-D3(BJ)": 10.58, "CCSD(T)": 10.36}, {"member": "e⁻ + IrI4 → IrI3⁺ + I + 2 e⁻", "note": "The spin–orbit shift, which is only rough for a transition metal's ions, is 0.33 eV for this value. The doublet of IrI3⁺ lies too close to its quartet to be sure of its spin.", "ωB97M-V": 10.07, "PBE0-D3(BJ)": 10.03, "r²SCAN-D4": 9.89, "B2GP-PLYP-D3(BJ)": 10.07, "CCSD(T)": 9.9}], "agreement": {"margin": 0.05, "all methods": {"on_each_member's_sign": {"agree": 4, "disagree": 0}, "on_each_pair's_order": {"agree": 5, "disagree": 0, "too_close_to_tell": 1}}, "PBE0-D3(BJ) against ωB97M-V": {"on_each_member's_sign": {"agree": 4, "disagree": 0}, "on_each_pair's_order": {"agree": 6, "disagree": 0}, "mean_difference": 0.055, "mean_absolute_difference_as_percent_of_the_mean_size": 0.7, "mean_absolute_difference_in_changes_between_members_as_percent_of_their_mean_size": 12.7}, "r²SCAN-D4 against ωB97M-V": {"on_each_member's_sign": {"agree": 4, "disagree": 0}, "on_each_pair's_order": {"agree": 6, "disagree": 0}, "mean_difference": 0.0725, "mean_absolute_difference_as_percent_of_the_mean_size": 1.5, "mean_absolute_difference_in_changes_between_members_as_percent_of_their_mean_size": 27.7}, "B2GP-PLYP-D3(BJ) against ωB97M-V": {"on_each_member's_sign": {"agree": 4, "disagree": 0}, "on_each_pair's_order": {"agree": 6, "disagree": 0}, "mean_difference": 0.07, "mean_absolute_difference_as_percent_of_the_mean_size": 0.7, "mean_absolute_difference_in_changes_between_members_as_percent_of_their_mean_size": 16.7}, "CCSD(T) against ωB97M-V": {"on_each_member's_sign": {"agree": 4, "disagree": 0}, "on_each_pair's_order": {"agree": 5, "disagree": 0, "too_close_to_tell": 1}, "mean_difference": -0.09, "mean_absolute_difference_as_percent_of_the_mean_size": 0.9, "mean_absolute_difference_in_changes_between_members_as_percent_of_their_mean_size": 17.1}}}, {"quantity": "the threshold at 0 K of dissociative attachment, with the electron on what remains, in eV", "methods_and_checks": ["A threshold is the least energy that an electron has to bring for the parts at rest, with no barrier or resonance calculated, and a negative one means that the step gives out energy. Single points in PySCF, in a triple-zeta basis with diffuse functions (quadruple zeta for CCSD(T)), on ωB97X-D3(BJ) structures, with a shared spin–orbit shift and, unless the value is vertical, zero-point energy. A member may never have been made. Each ion has the lowest form that any start reached. Other isomers weren't searched for, and may lie lower. Thresholds of attachment aren't checked against measurements."], "members": [{"member": "e⁻ + IrI → Ir⁻ + I", "ωB97M-V": 1.18, "PBE0-D3(BJ)": 1.19, "r²SCAN-D4": 1.17, "B2GP-PLYP-D3(BJ)": 1.11, "CCSD(T)": 0.91}, {"member": "e⁻ + IrI2 → IrI⁻ + I", "note": "The spin–orbit shift, which is only rough for a transition metal's ions, is 0.35 eV for this value. The doublet of IrI⁻ lies too close to its quartet to be sure of its spin.", "ωB97M-V": 0.73, "PBE0-D3(BJ)": 0.95, "r²SCAN-D4": 1.0, "B2GP-PLYP-D3(BJ)": 0.87, "CCSD(T)": 0.74}, {"member": "e⁻ + IrI3 → IrI2⁻ + I", "note": "The methods disagree on the spin of IrI3: the triplet is lower in PBE0-D3(BJ) and r²SCAN-D4, by up to 0.19 eV. The relaxed IrI3 is taken as the singlet in every method. The methods disagree on the spin of IrI3: the quintet is lower in r²SCAN-D4, by up to 0.07 eV. The relaxed IrI3 is taken as the singlet in every method. Its own record has more doubts.", "ωB97M-V": -2.18, "PBE0-D3(BJ)": -1.69, "r²SCAN-D4": -1.57, "B2GP-PLYP-D3(BJ)": -1.45, "CCSD(T)": -1.84}, {"member": "e⁻ + IrI4 → IrI3⁻ + I", "note": "The quartet of IrI3⁻ lies too close to its doublet to be sure of its spin.", "ωB97M-V": -2.12, "PBE0-D3(BJ)": -1.5, "r²SCAN-D4": -1.26, "B2GP-PLYP-D3(BJ)": -1.22, "CCSD(T)": -1.81}], "agreement": {"margin": 0.05, "all methods": {"on_each_member's_sign": {"agree": 4, "disagree": 0}, "on_each_pair's_order": {"agree": 5, "disagree": 0, "too_close_to_tell": 1}}, "PBE0-D3(BJ) against ωB97M-V": {"on_each_member's_sign": {"agree": 4, "disagree": 0}, "on_each_pair's_order": {"agree": 6, "disagree": 0}, "mean_difference": 0.335, "mean_absolute_difference_as_percent_of_the_mean_size": 21.6, "mean_absolute_difference_in_changes_between_members_as_percent_of_their_mean_size": 16.2}, "r²SCAN-D4 against ωB97M-V": {"on_each_member's_sign": {"agree": 4, "disagree": 0}, "on_each_pair's_order": {"agree": 6, "disagree": 0}, "mean_difference": 0.433, "mean_absolute_difference_as_percent_of_the_mean_size": 28.2, "mean_absolute_difference_in_changes_between_members_as_percent_of_their_mean_size": 22.8}, "B2GP-PLYP-D3(BJ) against ωB97M-V": {"on_each_member's_sign": {"agree": 4, "disagree": 0}, "on_each_pair's_order": {"agree": 6, "disagree": 0}, "mean_difference": 0.425, "mean_absolute_difference_as_percent_of_the_mean_size": 29.6, "mean_absolute_difference_in_changes_between_members_as_percent_of_their_mean_size": 27.1}, "CCSD(T) against ωB97M-V": {"on_each_member's_sign": {"agree": 4, "disagree": 0}, "on_each_pair's_order": {"agree": 5, "disagree": 0, "too_close_to_tell": 1}, "mean_difference": 0.0975, "mean_absolute_difference_as_percent_of_the_mean_size": 15.0, "mean_absolute_difference_in_changes_between_members_as_percent_of_their_mean_size": 16.5}}}]}